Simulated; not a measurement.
{"formula": "Y4PdSi3", "space_group": "Pmm2", "property": "relaxed structure and formation energy", "method": {"name": "r²SCAN", "program": "dft", "known_error": "On alloys and other crystals with few anions or none in our tests, it missed measured formation enthalpies by 0.05 eV per atom and volumes by 1.5% on average. Its competing phases and elements may have used any of our builds. Put on one zero, their energies agreed within 0.13 meV per atom in nine of ten, but about one magnetic run in fifty ended in another state."}, "notes": ["A learned potential took the relaxation's first steps, and DFT finished it. No distortion of lower symmetry was looked for, except any that an order of spins or orbitals brings, so the crystal may be unstable against one.", "The hull is built from a list of measured and predicted phases of these elements, in the same method. Most of those were relaxed by a learned potential and then loosely by DFT, which in a few left the potential's cell as it was.", "In our tests the cohesive energies of 22 transition metals missed by 0.4 eV per atom on average, and a compound carries its elements' errors in proportion.", "The states at the Fermi level are averaged over about 0.1 eV.", "A label such as Y1 counts that element's sites, in the structure's order.", "The formation energy is relative to hcp Y (ferromagnetic in r²SCAN, unlike the real metal; the moments lower that metal by about 40 meV per Y atom), fcc Pd (ferromagnetic in r²SCAN, unlike the real metal; the moments lower that metal by about 10 meV per Pd atom) and diamond Si.", "Our list of phases has no other structure of this formula, so none was compared."], "caution": "Some of these results are doubtful; see the notes after them.", "structure": {"cell": {"a": 3.918, "b": 4.22, "c": 10.762}, "sites": [["Y", "1a", 0, 0, 0], ["Y", "1b", 0, 0.5, 0.4961], ["Y", "1c", 0.5, 0, 0.2799], ["Y", "1d", 0.5, 0.5, 0.7764], ["Pd", "1a", 0, 0, 0.7154], ["Si", "1b", 0, 0.5, 0.2125], ["Si", "1c", 0.5, 0, 0.5597], ["Si", "1d", 0.5, 0.5, 0.0689]], "relaxed_in": "r²SCAN", "before_relaxation": {"source": "a guess, made by putting other elements into a known structure and scaling its cell", "space_group": "Pmm2", "cell": {"a": 3.903, "b": 4.233, "c": 10.791}, "sites": [["Y", "1a", 0, 0, 0], ["Y", "1b", 0, 0.5, 0.4981], ["Y", "1c", 0.5, 0, 0.2819], ["Y", "1d", 0.5, 0.5, 0.7768], ["Pd", "1a", 0, 0, 0.7065], ["Si", "1b", 0, 0.5, 0.2058], ["Si", "1c", 0.5, 0, 0.5689], ["Si", "1d", 0.5, 0.5, 0.0739]]}}, "values": {"formation_energy_eV_per_atom": -0.877, "energy_above_hull_meV_per_atom": 29, "cohesive_energy_eV_per_atom": 5.2, "band_gap_eV": 0.0, "states_at_fermi_level_per_eV_per_atom": 0.52, "unenhanced_sommerfeld_coefficient_mJ_per_K2_per_mol_of_atoms": 1.22, "density_g_per_cm3": 5.1, "volume_Å3_per_atom": 22.24, "magnetic_order": "ferromagnetic", "kind_of_order_is_decided_in_this_method": false, "net_moment_μB_per_formula_unit": 0.25, "dimensions_of_bonding": 3, "is_polar": true, "nearest_neighbours_Å": {"Si–Si": 2.5, "Pd–Si": 2.58, "Y–Pd": 2.95, "Y–Si": 2.96}, "neighbours": {"Y1": "6 Si (4 at 2.97 and 2 at 3.11 Å), 1 Pd at 3.06 Å and 6 Y (2 at 3.59 and 4 at 3.75 Å)", "Y2": "5 Si (4 at 2.96 and 1 at 3.05 Å), 2 Pd at 3.17 Å and 6 Y (2 at 3.60 and 4 at 3.70 Å)", "Y3": "7 Si (4 at 2.97, 1 at 3.01 and 2 at 3.10 Å) and 6 Y (2 at 3.59 and 4 at 3.70 Å)", "Y4": "4 Pd at 2.95 Å, 3 Si at 3.15 Å and 6 Y (2 at 3.60 and 4 at 3.75 Å)", "Pd": "2 Si at 2.58 Å (99° apart) and 7 Y (4 at 2.95, 1 at 3.06 and 2 at 3.17 Å)", "Si1 and Si3": "2 Si at 2.50 Å (103° apart) and 7 Y at 2.97 to 3.15 Å", "Si2": "2 Pd at 2.58 Å (99° apart) and 7 Y (4 at 2.96, 1 at 3.01 and 2 at 3.15 Å)"}, "shortest_distances_of_other_pairs_Å": {"Pd–Pd": 3.92}, "lowest_mixture_of_other_formulas": [{"formula": "YSi", "space_group": "Cmcm", "share_of_atoms": 0.75, "formation_energy_eV_per_atom": -0.9, "structure_is_from": "the Materials Project"}, {"formula": "YPd", "space_group": "Cmcm", "share_of_atoms": 0.25, "formation_energy_eV_per_atom": -0.921, "structure_is_from": "the Materials Project"}], "energy_above_that_mixture_meV_per_atom": 29}, "notes_on_the_results": {"notes": ["Its moments are too faint for the states to be ranked, so the kind of order isn't decided.", "DFT often gives a metal weak moments that the real one lacks, so this one's may not be real."]}, "run_times": {"relaxation_and_ground_state": ["The learned potential PET-MAD, first guess at the structure, which DFT may not use (8 atoms): 12 s on 4 vCPUs (AMD EPYC).", "r²SCAN single point, 6 runs (8 atoms): from 10 s (196 k-points, light settings) to 39 s (216 k-points, spin-polarised, light settings) on 4 vCPUs (AMD EPYC), summing to 2.5 min.", "r²SCAN single point, 5 runs (spin-polarised): from 19 s (16 atoms, 108 k-points, light settings) to 29 s (8 atoms, 528 k-points) on 16 vCPUs (AMD EPYC), summing to 2.0 min.", "r²SCAN relaxation, 2 runs (8 atoms, spin-polarised): 25 s (240 k-points, 5 steps) and 41 s (528 k-points, 4 steps) on 16 vCPUs (AMD EPYC).", "r²SCAN single point with band energies (8 atoms, 528 k-points, bands at 240 k-points, spin-polarised): 37 s on 16 vCPUs (AMD EPYC).", "Together these used 70 vCPU-minutes."]}}